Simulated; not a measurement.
{"fragment": "CoH(PF3)4", "formula": "CoP4HF12", "covered_by": "Co*, 32 in the cell, or 20.5 a nm²", "face": "CoSi(100)", "about": "Part of a network of reactions for the thermal atomic layer deposition of CoSi on itself. The slab was cut from the crystal at rev-vdW-DF2's lattice (a = 4.419 Å), and is 7.5 Å thick, with its lowest 50% of atoms held and Co and Si outermost. In rev-vdW-DF2 it had the lowest surface energy, by only 1 to 3%, of 29 endings of 6 low-index faces that aren't polar, each in its smallest cell, at chemical potentials midway between those of the film's equilibria with its two neighbouring solids. In rev-vdW-DF2's tests of this slab with Cl, CO and an adatom, a finer k-mesh than the energies' moved an energy of adsorption by up to 0.008 eV (0.5%), a wider cell (where the site was the same) by 0.005 eV (0.3%), and more held layers by 0.01 eV (0.7%), where the percentages are of those energies' mean size. The clean slab has no moment in rev-vdW-DF2, but r²SCAN+rVV10 has a magnetic state that is 20 meV an atom lower, which isn't used.", "method": "Plane-wave PAW DFT in our DFT code. rev-vdW-DF2 made the structures and vibrations, from starts that learned potentials proposed, and r²SCAN+rVV10, optB88-vdW and RPBE are single points on those structures. optB88-vdW is close kin to rev-vdW-DF2, so their agreement shows little. RPBE has no dispersion, so it binds large fragments too weakly, to the slab and to each other. A star marks what is adsorbed. Energies are electronic, with no zero-point energy unless they say so. PET-MAD ran with D3 dispersion. The slab is Co64Si64, with its lowest 64 atoms held, in a cell of 1.56 nm² by 30 Å, with a dipole correction. Its k-mesh is 2×2 shifted for structures and 2×2 shifted for energies, which are extrapolated from a Gaussian smearing of 0.2 eV. Each energy had a search for lower electronic states. rev-vdW-DF2's also tested for a magnet, and the other methods have spin only where it found one. In a bond or a structure the slab's atoms are marked (s) and the layer's (l), and z is from the slab's highest atom under the layer alone. Atoms count as bonded within 1.22 times the sum of their covalent radii plus 0.1 Å, and hollows of different stacking aren't told apart. Wavenumbers are with the slab held still, so by the reduced mass the stretch of a bond to one of its atoms is too low, by up to about half where that atom is much the lighter. The layer is held still too, so the stretch of a heavy atom's bond to one of its light atoms can be several times too low. The layer serves as the surface. Its atoms stay near their places in the lowest arrangement found in which all touch the slab, and none of the slab's moves by over about 1.8 Å. Each energy is taken against that layer alone. Whatever the equation names is added to the whole layer. Whether such a layer would form, or last at a process's temperature, isn't tested here.", "the_layer_alone_in_rev-vdW-DF2": {"copies_by_their_bonds": {"Co to 1 Co and 1 Si": 16, "Co to 2 Co and 3 Si": 8, "Co to 3 Co and 2 Si": 8}, "contacts_of_bonding_length_between_copies": {"Co–Co": 96}}, "known_errors": ["Against 9 binding energies of H, O and small molecules on Ru, Rh and Ir, derived from measurements, the mean absolute error was 0.33 eV (29% of the mean size) in rev-vdW-DF2, 0.49 (43%) in r²SCAN+rVV10, 0.33 (29%) in optB88-vdW and 0.29 (25%) in RPBE. In rev-vdW-DF2, all of them were too strong. RPBE's error is mostly that of NH₃ and two alkanes, which it binds too weakly or not at all. In rev-vdW-DF2, 7 differences between them of over 0.2 eV (0.61 on average) were 25% off, and 100% had the right sign. So rev-vdW-DF2 missed our pass mark (0.2 eV and 25%, with differences under 50% off and 85% right in sign). Trends between faces are barely tested. No measured case had a halogen, a precursor or a large ligand, or was on Mo or a compound.", "In all 26 whole reactions that were checked against tabulated enthalpies (of metal halides, carbonyls and RuO₄), all four methods put the way from the gaseous precursor to the film too far uphill, by a mean 1.6 to 1.9 eV a molecule (47% to 57% of the mean size). Their spread doesn't show this error, and how it's shared among the steps is unknown.", "That check is of clean faces. Among spectators only two values were checked, water's binding among O on Ru and CO's barrier to burning among O on Rh (with 0.44 of a layer, against the measured 0.5), and the mean absolute error was 0.18 eV (20% of the mean size) in rev-vdW-DF2, 0.33 (37%) in r²SCAN+rVV10, 0.18 (21%) in optB88-vdW and 0.27 (30%) in RPBE. These are too few for a pass.", "A lower arrangement may exist. A fragment that is no step's reactant has seldom had such a start.", "Of 161 random states and tops on covered faces, a search twice as long from another seed found one lower by over 0.1 eV for 29 (18%), by 1.12 eV at most, and only a higher one for 25. It found one for 1 of the 2 that had none.", "In 14 random cases with no spin in the narrower cells, VASP's r²SCAN+rVV10 gave the saddles' heights over their two ends within 0.008 eV of this program's on average (1.0% of their mean size), and 0.04 eV at worst."], "search": "The learned potential PET-MAD relaxed 112 starts, and then 96 changes to the lowest. The starts brought the free molecule down onto the layer, so a lower form may lie behind a barrier. Another learned potential relaxed the lowest again, with more starts. DFT relaxed 4 of the proposed structures.", "reaction": "CoH(PF3)4(g) → CoH(PF3)4*", "its_energy_eV": {"covered": {"rev-vdW-DF2": -0.8, "optB88-vdW": -1.04, "RPBE": 0.92, "signs": "differ, but only by RPBE's"}, "clean": {"rev-vdW-DF2": -0.72, "r²SCAN+rVV10": -0.84, "optB88-vdW": -0.95, "RPBE": 0.58}}, "rise_from_the_clean_face_eV": {"rev-vdW-DF2": -0.08, "optB88-vdW": -0.09, "RPBE": 0.34, "range": "0.43 eV, 253% of their mean size (0.01 eV without RPBE)", "signs": "differ, but only by RPBE's"}, "in_rev-vdW-DF2": {"bonded": "Co to 1 Co; P to 1 Co; F to 1 Co; H to 2 Co", "bonded_on_the_clean_face": "no bond to the slab", "bonds_to_the_slab_Å": {"Co1–Co(l)": [2.72], "P3–Co(l)": [2.39], "F5–Co(l)": [2.15], "H18–Co(l)": [1.64, 1.78]}, "own_bonds_Å": {"Co1–P3": 2.16, "F2–P3": 1.64, "P3–F4": 1.61, "P3–F5": 1.67, "Co1–P7": 2.11, "F6–P7": 1.58, "P7–F8": 1.58, "P7–F9": 1.59, "Co1–P11": 2.1, "F10–P11": 1.57, "P11–F12": 1.57, "P11–F13": 1.57, "Co1–P15": 2.09, "F14–P15": 1.59, "P15–F16": 1.61, "P15–F17": 1.58, "Co1–H18": 1.75}, "bader_charge_e": -0.7, "bader_charges_e": {"Co1": 0.08, "F2": -0.78, "P3": 2.01, "F4": -0.82, "F5": -0.79, "F6": -0.82, "P7": 2.32, "F8": -0.79, "F9": -0.82, "F10": -0.78, "P11": 2.45, "F12": -0.78, "F13": -0.78, "F14": -0.81, "P15": 2.3, "F16": -0.82, "F17": -0.79}, "work_function_eV": {"the_layer_alone": 5.01, "with_it": 5.15}, "moment_of_the_cell_μB": {"the_layer_alone": 54.99, "with_it": 53.47}, "wavenumbers_cm-1": "17 20 30 40 42 49 56 64 67 76 82 94 111 119 144 162 166 179 186 198 202 204 209 218 277 312 322 325 332 355 361 373 376 381 420 471 481 484 494 501 579 671 709 722 770 782 797 805 808 854 861 870 1076 1278", "structure_Å": "Co1 0.00 0.00 5.17; F2 -2.36 1.56 6.15; P3 -1.80 1.09 4.69; F4 -3.26 0.50 4.36; F5 -1.96 2.70 4.24; F6 3.19 0.42 4.74; P7 1.84 1.02 5.30; F8 2.38 1.35 6.75; F9 2.00 2.49 4.72; F10 -0.36 1.56 7.95; P11 -0.36 0.16 7.23; F12 -1.65 -0.46 7.87; F13 0.71 -0.55 8.15; F14 1.34 -2.91 4.72; P15 0.08 -2.09 5.24; F16 -1.04 -2.97 4.51; F17 -0.04 -2.82 6.64; H18 0.35 -0.31 3.49; Co(l) -0.81 0.46 2.61; Co(l) -1.55 2.77 2.13; Co(l) 1.53 -0.36 2.16"}, "notes": ["CoH(PF3)4* is bound differently on the clean face (no bond to the slab), so the two faces' values are of unlike states."], "doubts": ["Some of these results are doubtful; see the notes after them."], "notes_on_the_results": {"doubts": ["CoH(PF3)4* has a moment, but r²SCAN+rVV10 would make the whole slab a magnet. So that method ran without spin, and its energy includes rev-vdW-DF2's change with spin, of -6.34 eV.", "CoH(PF3)4* has a moment in RPBE that differs from rev-vdW-DF2's by over 2 μB, so that energy may include the slab's own magnetism.", "On PET-MAD 16 of 112 starts of CoH(PF3)4* broke up, so it may split as it lands. Its state is only the lowest that stayed whole.", "The layer alone has a moment, but r²SCAN+rVV10 would make the whole slab a magnet. So that method ran without spin, and its energy includes rev-vdW-DF2's change with spin, of -6.51 eV."]}, "run_times": ["a search for a fragment's layers with the learned potential PET-MAD (165 atoms): 9,446 s on 16 vCPUs (AMD EPYC).", "anneals by molecular dynamics, and relaxations with a learned potential, and not DFT (160 atoms): 124 s on one shared H100.", "relaxations with a learned potential, and not DFT, 2 runs (160 to 178 atoms): 2 to 40 s each on one shared H100.", "rev-vdW-DF2 relaxation of a slab in our DFT code, 9 runs (160 to 178 atoms): 483 to 2,075 s each on 16 vCPUs (AMD EPYC, Intel Xeon).", "rev-vdW-DF2 single point on a slab in our DFT code, with a search for lower electronic states, 6 runs (160 to 178 atoms): 92 to 882 s each on 16 vCPUs (AMD EPYC, Intel Xeon).", "a search for a fragment's poses with the learned potential PET-MAD (178 atoms): 3,350 s on 16 vCPUs (AMD EPYC).", "r²SCAN+rVV10 single point on a slab in our DFT code, with a search for lower electronic states, 2 runs (160 to 178 atoms): 490 to 1,222 s each on 16 vCPUs (AMD EPYC, Intel Xeon).", "optB88-vdW single point on a slab in our DFT code, with a search for lower electronic states, 2 runs (160 to 178 atoms): 2,169 to 3,133 s each on 16 vCPUs (AMD EPYC, Intel Xeon).", "RPBE single point on a slab in our DFT code, with a search for lower electronic states, 2 runs (160 to 178 atoms): 1,068 to 2,039 s each on 16 vCPUs (AMD EPYC, Intel Xeon).", "rev-vdW-DF2 force constants of an adsorbate by finite differences in our DFT code, 3 runs (178 atoms): 2,512 to 5,350 s each on 16 vCPUs (AMD EPYC, Intel Xeon)."]}